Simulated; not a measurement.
{"formula": "Y5Cu2Zn", "space_group": "I4/mcm", "property": "plasma frequency and Fermi velocity", "method": {"name": "r²SCAN", "program": "The DFT code and BoltzTraP2 26.3.1", "known_error": "In our tests on 28 metals, its plasma frequencies missed the measured ones by 13% in the median and were mostly too high, most of all in the magnets Fe and FeSn, at 1.7 and 2.6 times the measured."}, "notes": ["BoltzTraP2 interpolated the bands from 905 irreducible k-points. The sums over the Fermi surface are at 300 K, without spin–orbit coupling. The plasma frequency is Drude's, unscreened. All electrons are taken to have one mean free path λ, which isn't calculated. Correlations that make electrons heavier are left out.", "These are the figures of the magnetic order that is given, and can change much with that order."], "caution": "The crystal's structure or ground state is in some doubt; see the notes after the results.", "values": {"plasma_frequency_eV": 2.28, "rms_fermi_velocity_1e5_m_per_s": 2.05, "resistivity_times_mean_free_path_1e-16_ohm_m2": 20.8, "lowest_plasma_frequency_eV": 2.2, "highest_plasma_frequency_eV": 2.33, "resistivity_times_mean_free_path_along_best_axis_1e-16_ohm_m2": 20.3, "resistivity_times_mean_free_path_along_worst_axis_1e-16_ohm_m2": 21.9, "spin_polarisation_of_current_percent": 2}, "structure": {"cell": {"a": 7.843, "c": 12.75}, "sites": [["Y", "4c", 0, 0, 0], ["Y", "16l", 0.1606, 0.6606, 0.1427], ["Cu", "8h", 0.3746, 0.8746, 0], ["Zn", "4a", 0, 0, 0.25]], "relaxed_in": "r²SCAN", "starting_structure": "a calculated one from the Alexandria database"}, "ground_state": {"method": "r²SCAN", "program": "dft", "energy_above_hull_meV_per_atom": 49, "magnetic_order": "ferromagnetic", "kind_of_order_is_decided_in_this_method": false}, "notes_on_the_results": {"notes": ["The plasma frequency is 2.33 eV in the ab plane and 2.20 along c, with a root mean square of 2.28.", "The resistivity times λ is 20.3 × 10⁻¹⁶ Ω m² in the ab plane and 21.9 along c, with a harmonic mean of 20.8.", "The mean plasma frequency is 1.63 eV for the majority spin and 1.60 eV for the minority spin, which add in squares. In these sums the two spins have 0.63 and 0.54 states per eV and atom, with root-mean-square velocities of 2.00 and 2.11 × 10⁵ m/s. With one relaxation time, the current's spin polarisation is 2%, in favour of the majority spin.", "The remaining notes are on the crystal's structure and ground state.", "The magnetic order is undecided, since the lowest states are too close to rank with confidence. DFT often gives a metal weak moments that the real one lacks, so this one's may not be real."]}, "run_times": {"this_property": ["r²SCAN single point with band energies, 10 runs (16 atoms, 245 k-points, spin-polarised): from 35 s (bands at 148 k-points) to 4.9 min (bands at 320 k-points) on 16 vCPUs, summing to 27 min.", "BoltzTraP2, band interpolation and Boltzmann transport, 5 runs (16 atoms): from 4 s (24 bands, 66 irreducible k-points) to 14 s (24 bands, 905 irreducible k-points) on 4 vCPUs (AMD EPYC), summing to 38 s.", "Together these used 7.4 vCPU-hours."]}}